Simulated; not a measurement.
{"formula": "Rb3Ac2PuTe6", "space_group": "C2/m", "property": "Bader charges", "method": {"name": "r²SCAN+rVV10, with Bader's analysis of the density", "program": "our DFT code", "known_error": "In our tests on over 100 crystals, our DFT code's and VASP's mean charges of an element differed by 0.01 e in the median, and by about 0.3 e at most, in perchlorates, where our DFT code's match a calculation with all the electrons."}, "notes": ["A Bader charge is not an oxidation state: in a salt it's usually smaller, and in an alloy it also counts how the atoms share the space.", "Our own script averages the atoms' charges, and gives any maximum of the density on a bond between two like atoms of a non-metal or metalloid to those atoms.", "The values leave out spin–orbit coupling.", "The remaining notes are on the crystal's structure and ground state.", "A partly filled 5f shell has several states in r²SCAN, and a calculation can end in one that is up to 0.1 eV per atom above the lowest, with another gap and another ranking of the magnetic orders.", "With moments on an open 5f shell, the gap in r²SCAN+rVV10 was typically one to two thirds of HSE06's in our tests, both without spin–orbit coupling, which may narrow them.", "r²SCAN+rVV10 can choose the wrong magnetic order, or give one to a crystal that really has none."], "caution": "The crystal's structure or ground state is in some doubt; see the notes after the results.", "structure": {"cell": {"a": 8.28, "b": 14.292, "c": 8.859, "beta": 108.14}, "sites": [["Rb", "2a", 0, 0, 0], ["Rb", "4g", 0, 0.33, 0], ["Ac", "4h", 0, 0.1662, 0.5], ["Pu", "2d", 0, 0.5, 0.5], ["Te", "4i", 0.2506, 0, 0.7134], ["Te", "8j", 0.2308, 0.3398, 0.712]], "relaxed_in": "r²SCAN+rVV10", "starting_structure": "a calculated one from the Alexandria database"}, "values": {"mean_charges_e": {"Rb": 0.78, "Ac": 1.92, "Pu": 1.65, "Te": -1.31}, "mean_basin_volumes_Å3": {"Rb": 30.4, "Ac": 27.8, "Pu": 24.1, "Te": 54.5}}, "ground_state": {"method": "r²SCAN+rVV10", "program": "our DFT code", "energy_above_hull_meV_per_atom": 5, "magnetic_order": "ferromagnetic", "kind_of_order_is_decided_in_this_method": false}, "notes_on_the_results": {"notes": ["The remaining notes are on the crystal's structure and ground state.", "The ground state's moments on plutonium are the spins alone, without the orbital moments that spin–orbit coupling brings. The real moments on plutonium, and their order, may be quite different, or they may vanish.", "The magnetic order is undecided, since the lowest states are too close to rank with confidence.", "The gap depends on the order: in r²SCAN+rVV10 and on the same k-points, another state, with opposed spins and no net moment, has a gap that is 0.09 eV wider."]}, "run_times": {"this_property": ["Our DFT code, r²SCAN+rVV10 single point with Bader charges (12 atoms, 144 k-points, spin-polarised): 86 s on 16 vCPUs (AMD EPYC)."]}}